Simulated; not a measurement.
{"guest": "Zn", "face": "tetragonal MoSi₂(110)", "about": "Zn in place of Si, from the face inwards. That bears on whether it gathers at the face of a growing film of MoSi2, or is buried in it. The face was cut from the crystal with a = 3.22, c = 7.87 Å, with Mo and Si outermost.", "method": "Plane-wave PAW DFT in VASP 6.6.1, with its usual datasets at 450 eV. rev-vdW-DF2 made the structures, from the proposals of the learned potential PET-MAD. RPBE, BEEF-vdW and r²SCAN+rVV10 are single points on those, with all lengths scaled to each one's own lattice. The face is an ideal one, in a small cell with no other defect, and energies are electronic unless they say otherwise. The slab is Mo18Si36, 11.4 Å thick with its lowest 18 atoms held, in a cell of 0.54 nm² by 24.9 Å. Its k-mesh is 3×3 for structures and 5×5 for energies, which are extrapolated from a Gaussian smearing of 0.2 eV, and have a dipole correction. The slab's runs have no spin, and each state was tested for a magnet from one start in rev-vdW-DF2. Against rev-vdW-DF2's, lengths are +0.5% in RPBE, +0.0% in BEEF-vdW, -0.5% in r²SCAN+rVV10. The guest is counted from solid Zn, and the atom that it replaces from solid Si, which needn't be in equilibrium with this compound.", "search": "One Si atom was replaced in each of 3 of its planes. At each site, PET-MAD relaxed 32 starts up to 1.5 Å off the site, and DFT the lowest one or two that stayed within 2.4 Å of it and left the other atoms on theirs. Any structure in which whole planes of the film had slid was set aside, even if lower, since these values are for the unfaulted film. The guest may be lower between the atoms, on top of the face, or where a neighbour has filled the site, none of which is sought here, and nor is any barrier.", "known_errors": ["Our check against measurements, mostly quoted ones, had only lone atoms in pure metals, with no halogen and only two on a lattice site. It added the interstitials' zero-point energies. For the deepest H's energy against the enthalpy of solution in the bulk, in 14 cases (H), rev-vdW-DF2 was off by a mean 0.11 eV (24% of their mean size), and by 21% in the changes between them, which met our mark. The first figure is 42% in RPBE, 52% in BEEF-vdW and 23% in r²SCAN+rVV10. For the face's state against the deepest, beside the enthalpy of segregation, in 15 cases (C, S, Si and H), rev-vdW-DF2 was off by a mean 0.29 eV (23% of their mean size), and by 56% in the changes between them, which missed our mark. The first figure is 25% in RPBE, 25% in BEEF-vdW and 30% in r²SCAN+rVV10. Those on a lattice site were off by 0.70 eV (50%) and 0.75 eV (79%), against measurements that we had marked beforehand as weak.", "In random samples, the differences between a case's states and tops moved by a mean 0.01 eV (1% of their mean size) and at most 0.10 eV, in 174 cases, with two more k-points each way in rev-vdW-DF2. Lone atoms' formation energies then moved by a mean 0.01 eV (1% of their mean size) and at most 0.14 eV, in 171 cases. The Bader charges' grid wasn't tested.", "Our DFT code, a second code with its own datasets, differed on the energies between states and tops by a mean 0.02 eV (1% of their mean size) and at most 0.14 eV, in 122 cases, and in r²SCAN+rVV10 by a mean 0.02 eV (1% of their mean size) and at most 0.15 eV, in 122 cases. It didn't repeat the formation energies.", "On lattice sites, a larger slab moved those differences in rev-vdW-DF2 by a mean 0.11 eV (13% of their mean size) and at most 0.53 eV, in 18 cases, and the formation energies by a mean 0.09 eV (5% of their mean size) and at most 0.59 eV, in 20 cases.", "Between the atoms, a larger slab moved those differences in rev-vdW-DF2 by a mean 0.08 eV (4% of their mean size) and at most 0.37 eV, in 9 cases, and the formation energies by a mean 0.05 eV (4% of their mean size) and at most 0.20 eV, in 9 cases.", "With three times the starts, on the same potential, 1 of 119 states and 1 of 15 tops were new or over 0.05 eV lower."], "sites": [{"site_under_the_outermost_atoms_Å": 0.0, "the_guest_lies": "in the site", "formation_energy_eV": {"rev-vdW-DF2": 0.24, "RPBE": 0.24, "BEEF-vdW": 0.2, "r²SCAN+rVV10": 0.26, "range": "0.06 eV, 26% of their mean size", "signs": "agree"}, "energy_over_that_at_4.5_Å_eV": {"rev-vdW-DF2": -0.94, "RPBE": -0.98, "BEEF-vdW": -1.07, "r²SCAN+rVV10": -0.96, "range": "0.13 eV, 13% of their mean size", "signs": "agree"}, "in_rev-vdW-DF2": {"move_off_the_site_Å": 0.27, "height_over_the_clean_face's_outermost_atoms_Å": 0.26, "nearest_neighbours_Å": {"Si": [2.55, 2.6, 2.6, 2.81], "Mo": [2.74, 2.74, 2.74, 2.91]}, "bader_charge_e": 0.12, "largest_move_of_a_film_atom_Å": 0.1, "it_and_its_neighbours_Å": "Zn 0.00 0.00 0.26; Si 1.26 -2.19 -0.03; Si -2.58 0.03 -0.04; Si 1.27 2.25 -0.04; Mo -1.37 -2.35 -0.08; Mo 2.72 0.01 -0.08; Mo -1.36 2.35 -0.08; Si -0.66 1.15 -2.21; Mo 0.66 -1.15 -2.33"}}, {"site_under_the_outermost_atoms_Å": 2.3, "the_guest_lies": "in the site", "formation_energy_eV": {"rev-vdW-DF2": 1.29, "RPBE": 1.32, "BEEF-vdW": 1.34, "r²SCAN+rVV10": 1.32, "range": "0.05 eV, 4% of their mean size", "signs": "agree"}, "energy_over_that_at_4.5_Å_eV": {"rev-vdW-DF2": 0.1, "RPBE": 0.1, "BEEF-vdW": 0.08, "r²SCAN+rVV10": 0.1, "range": "0.02 eV, of values near zero", "signs": "agree"}, "in_rev-vdW-DF2": {"move_off_the_site_Å": 0.03, "height_over_the_clean_face's_outermost_atoms_Å": -2.25, "nearest_neighbours_Å": {"Si": [2.55, 2.57, 2.61, 2.61, 2.61], "Mo": [2.67, 2.68, 2.69, 2.69, 2.71]}, "bader_charge_e": 0.05, "largest_move_of_a_film_atom_Å": 0.14, "it_and_its_neighbours_Å": "Zn 0.00 0.00 -2.25; Si 1.27 -2.21 -2.24; Si -0.66 1.14 -0.05; Si -0.65 1.13 -4.51; Si -2.61 0.01 -2.26; Si 1.30 2.27 -2.26; Mo 0.69 -1.20 0.03; Mo -1.34 2.32 -2.30; Mo 2.69 -0.01 -2.30; Mo -1.34 -2.33 -2.30; Mo 0.67 -1.16 -4.61"}}, {"site_under_the_outermost_atoms_Å": 4.5, "the_guest_lies": "in the site", "formation_energy_eV": {"rev-vdW-DF2": 1.19, "RPBE": 1.22, "BEEF-vdW": 1.26, "r²SCAN+rVV10": 1.22, "range": "0.07 eV, 6% of their mean size", "signs": "agree"}, "in_rev-vdW-DF2": {"move_off_the_site_Å": 0.04, "height_over_the_clean_face's_outermost_atoms_Å": -4.55, "nearest_neighbours_Å": {"Si": [2.58, 2.59, 2.6, 2.6, 2.61], "Mo": [2.67, 2.69, 2.7, 2.7, 2.71]}, "bader_charge_e": 0.06, "largest_move_of_a_film_atom_Å": 0.08, "it_and_its_neighbours_Å": "Zn 0.00 0.00 -4.55; Si 1.29 -2.23 -4.55; Si -0.65 1.12 -6.79; Si -2.60 -0.01 -4.55; Si 1.31 2.24 -4.55; Si -0.65 1.13 -2.28; Mo -1.33 2.31 -4.55; Mo 0.68 -1.18 -2.23; Mo -1.34 -2.35 -4.55; Mo 2.70 -0.02 -4.55; Mo 0.68 -1.18 -6.89"}}], "run_times": ["rev-vdW-DF2 single points on a crystal at several volumes in VASP, 3 runs (2 to 3 atoms): 395 to 471 s each on 16 vCPUs (AMD EPYC).", "RPBE single points on a crystal at several volumes in VASP, 3 runs (2 to 3 atoms): 23 to 72 s each on 16 vCPUs (AMD EPYC).", "BEEF-vdW single points on a crystal at several volumes in VASP, 3 runs (2 to 3 atoms): 263 to 454 s each on 16 vCPUs (AMD EPYC, Intel Xeon).", "r²SCAN+rVV10 single points on a crystal at several volumes in VASP, 3 runs (2 to 3 atoms): 166 to 568 s each on 16 vCPUs (AMD EPYC).", "a search with the learned potential PET-MAD, 4 runs (54 atoms): 37 to 54 s each on 16 vCPUs (AMD EPYC).", "rev-vdW-DF2 relaxation of a slab in VASP, with the learned potential PET-MAD choosing the steps, 5 runs (54 atoms): 353 to 709 s each on 16 vCPUs (AMD EPYC, Intel Xeon).", "rev-vdW-DF2 single point on a slab in VASP, with Bader's charges by critic2, 4 runs (54 atoms): 394 to 434 s each on 16 vCPUs (AMD EPYC).", "RPBE, BEEF-vdW and r²SCAN+rVV10 single points on a slab in VASP, 4 runs (54 atoms): 1,736 to 3,569 s each on 16 vCPUs (AMD EPYC, Intel Xeon).", "rev-vdW-DF2 test for spin in VASP, 4 runs (54 atoms): 1,471 to 5,185 s each on 16 vCPUs (AMD EPYC, Intel Xeon)."]}